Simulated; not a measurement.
{"formula": "CeMo2Si2C", "space_group": "P4/mmm", "property": "electric field gradients and quadrupole couplings", "method": {"name": "r²SCAN", "program": "dft", "known_error": "In our tests on 74 crystals, none a known magnet or with a U, 83 quadrupole couplings lay typically 10% from the measured ones, but small ones can be far off, and in four salts with nearly degenerate d orbitals Fe's Mössbauer splittings were mostly 1.6 to 3 times too large."}, "notes": ["The gradients are for atoms at rest. Vzz is the tensor's principal value of largest size. A coupling is the size of eQVzz/h, for the isotope's tabulated quadrupole moment Q (Stone, IAEA, INDC(NDS)-0833, 2021).", "Spin–orbit coupling is left out, which can move the gradients at and beside Ce. In our tests it moved some heavy elements' by next to nothing, and Bi's in Bi₂Se₃ by over half.", "The gradients are those of the magnetic state, whose order, uneven filling of the orbitals or slight distortion can give a site a gradient or an asymmetry that the structure's symmetry forbids. Where it makes a site's atoms differ, the largest is given. An NQR line leaves out the hyperfine field of that order, which would split it.", "The remaining notes are on the crystal's structure and ground state.", "r²SCAN leaves the 4f electron of trivalent Ce at the Fermi level, which can make an insulator a metal. A partly filled 4f shell has several states in r²SCAN, and a calculation can end in one that is up to 0.1 eV per atom above the lowest.", "r²SCAN can give a metal moments that are too large, or that the real one lacks, and can choose the wrong order."], "caution": "Some of these results are doubtful; see the notes after them.", "values": {"sites": {"Ce": {"Vzz_1e21_V_per_m2": null}, "Mo": {"Vzz_1e21_V_per_m2": 15.5, "asymmetry": 0.7, "Vzz_axis": "along c", "isotope": "95Mo", "quadrupole_coupling_size_MHz": 8.26, "highest_NQR_line_MHz": 2.3}, "Si": {"Vzz_1e21_V_per_m2": 1.45, "asymmetry": 0.0}, "C": {"Vzz_1e21_V_per_m2": 2.46, "asymmetry": 0.0}}}, "structure": {"cell": {"a": 4.218, "c": 5.357}, "sites": [["Ce", "1a", 0, 0, 0], ["Mo", "2e", 0, 0.5, 0.5], ["Si", "2h", 0.5, 0.5, 0.2215], ["C", "1b", 0, 0, 0.5]], "relaxed_in": "r²SCAN", "starting_structure": "a calculated one from the Materials Project"}, "ground_state": {"method": "r²SCAN", "program": "dft", "energy_above_hull_meV_per_atom": 0, "magnetic_order": "antiferromagnetic"}, "notes_on_the_results": {"notes": ["In 10²¹ V/m², Vzz comes out as −16.4 (asymmetry 0.00) at Ce. That isn't given as a value, since the f shell may be partly filled, and this calculation can't be relied on for which of its orbitals are filled.", "By Löwdin's projections, Mo's d orbitals hold 5.29 electrons, and dxy + dx²−y² − (dxz + dyz)/2 − dz² is −0.06, with z along the axis of Vzz. These counts move charge from anions to cations, so they compare only between sites with like neighbours, and to about 0.03 electron. A positive imbalance makes Vzz more positive, but uneven p orbitals, which aren't counted, often outweigh it.", "At Si and C, a coarser mesh of k-points may change the gradient by up to a quarter, or by 0.04 × 10²¹ V/m² where it is small."]}, "run_times": {"this_property": ["r²SCAN single point with electric field gradients, 2 runs (12 atoms, spin-polarised): 44 s (432 k-points) and 72 s (972 k-points) on 16 vCPUs (AMD EPYC).", "r²SCAN single point (12 atoms, 432 k-points, spin-polarised): 45 s on 16 vCPUs (AMD EPYC).", "Together these used 43 vCPU-minutes."]}}